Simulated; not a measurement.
{"formula": "C14H24AuKN2O6S2", "space_group": "P-1", "property": "refractive index and optical absorption", "method": {"name": "r²SCAN+rVV10 by independent particles, moved to HSE06's gap, without excitons, local fields, phonons or spin–orbit coupling", "program": "dft", "known_error": "In our tests on 54 crystals with direct gaps over 1.2 eV, it missed the refractive index measured below the gap by 3% on average, while Abbe numbers were about a quarter too high, and absorption near the edge was often only half the measured."}, "notes": ["Local fields would lower the index and the absorption most for light polarised perpendicular to its chains. If p, d or f levels of Au form a band edge, spin–orbit coupling mixes them, which can brighten a weak or forbidden transition, though not one that parity forbids, and can shrink the spread between polarisations.", "The remaining notes are on the crystal's structure and ground state.", "In our tests on compounds of Rh, Ir, Pd, Pt or Au with oxygen or a halogen, the gap in r²SCAN+rVV10 was typically 30 to 50% narrower than HSE06's, which may itself be too wide."], "values": {"refractive_index_at_long_wavelengths": 1.68, "electronic_permittivity": 2.81, "refractive_index_at_589_nm": 1.7, "refractive_index_at_589_nm_by_polarisation": {"at 37° from a": 1.6, "at 34° from b": 1.69, "at 35° from c": 1.81}, "birefringence_at_long_wavelengths": 0.187, "birefringence_at_589_nm": 0.208, "abbe_number": 36, "onset_of_direct_absorption_at_1_per_μm_eV": 4.87, "onset_above_band_gap_eV": 0.1, "onset_of_direct_absorption_at_10_per_μm_eV": 5.74, "direct_absorption_at_589_nm_per_μm": 0, "efficiency_of_an_ideal_solar_cell_0.5_μm_thick_by_direct_absorption_percent": 0.0}, "structure": {"cell": {"a": 7.046, "b": 7.996, "c": 10.222, "alpha": 74.93, "beta": 70.05, "gamma": 72.86}, "sites": [["K", "1a", 0, 0, 0], ["Au", "1h", 0.5, 0.5, 0.5], ["C", "2i", 0.0759, 0.6638, 0.298], ["C", "2i", 0.1034, 0.823, 0.3355], ["C", "2i", 0.1126, 0.4241, 0.8127], ["C", "2i", 0.2309, 0.0822, 0.2393], ["C", "2i", 0.2804, 0.3546, 0.8854], ["C", "2i", 0.3358, 0.1885, 0.103], ["C", "2i", 0.3951, 0.7896, 0.6737], ["O", "2i", 0.079, 0.2801, 0.7733], ["O", "2i", 0.2048, 0.2411, 0.0137], ["O", "2i", 0.2052, 0.927, 0.2103], ["N", "2i", 0.2822, 0.817, 0.7838], ["H", "2i", 0.0304, 0.5102, 0.1164], ["H", "2i", 0.0299, 0.5676, 0.3947], ["H", "2i", 0.0485, 0.0976, 0.614], ["H", "2i", 0.0783, 0.162, 0.2882], ["H", "2i", 0.1605, 0.5237, 0.7184], ["H", "2i", 0.197, 0.7781, 0.4103], ["H", "2i", 0.2235, 0.5976, 0.2306], ["H", "2i", 0.3258, 0.045, 0.3125], ["H", "2i", 0.3166, 0.4679, 0.9067], ["H", "2i", 0.3616, 0.3057, 0.1259], ["H", "2i", 0.4221, 0.2812, 0.8182], ["H", "2i", 0.4881, 0.1108, 0.0517], ["S", "2i", 0.438, 0.2395, 0.4842]], "relaxed_in": "r²SCAN+rVV10", "starting_structure": "a measured one from the Crystallography Open Database"}, "ground_state": {"method": "r²SCAN+rVV10", "program": "dft", "energy_above_hull_meV_per_atom": 238, "magnetic_order": "none"}, "notes_on_the_results": {"notes": ["Every transition is moved up by 0.95 eV, which makes the least direct gap 4.81 eV, as in HSE06. The band gap in HSE06 is 4.77 eV, and without phonons nothing is absorbed between the two.", "The transition across r²SCAN+rVV10's least direct gap, at Γ, is forbidden or nearly so: its Kane energy 2|p|²/m is under 0.01 eV. The first transition at that point whose mean Kane energy is 1 eV or more lies 0.89 eV higher.", "Some polarisation reaches 1 per μm at 4.83 eV, and at 5.47 eV all of them do, a spread of 0.64 eV. The first polarisation lies at 8° from b and the last at 53° from c, 90° apart. In between, the strongest absorption falls back to 0.64 per μm, at 5.32 eV.", "Up to 12 eV, the mean ε₂, smoothed, has peaks of 3.6 at 6.0 eV, 2.2 at 7.7 eV and 1.9 at 9.0 eV.", "The onsets share the error of HSE06's gap. In our tests on crystals other than halides to which it gave 4 to 6 eV, HSE06 missed 14 measured band gaps by 0.4 eV on average, nearly always too narrow, and 28 edges of absorption by as much, either way."]}, "run_times": {"this_property": ["HSE06 single point with band energies (50 atoms, 12 k-points, bands at 6 k-points): 33 s on 16 vCPUs (AMD EPYC).", "r²SCAN+rVV10 single point with independent-particle optics, 2 runs (50 atoms, 48 k-points): 34 s (1 k-point for the optics, 76 empty bands) and 10 min (123 empty bands) on 16 vCPUs (AMD EPYC).", "Together these used 3.1 vCPU-hours."]}}